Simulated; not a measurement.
{"formula": "ScTi4Se8", "space_group": "C2", "property": "magnetic moments under pressure", "method": {"name": "r²SCAN, from cells of slightly less and more volume with the shape and atoms relaxed, at 0 K", "program": "dft", "known_error": "In our tests of r²SCAN on three strongly magnetic metals, the net moment's fall with pressure was within 12% of the measured one in two of them, but three times too small in YFe₂, and in 29 crystals whose d ln m/d ln V was 1 or more, another meta-GGA found no magnetic order in half, and typically differed by a factor of two in the rest."}, "notes": ["The remaining notes are on the crystal's structure and ground state.", "r²SCAN can give a metal moments that are too large, or that the real one lacks, and can choose the wrong order."], "caution": "The crystal's structure or ground state is in some doubt; see the notes after the results.", "structure": {"cell": {"a": 12.552, "b": 7.274, "c": 7.594, "beta": 123.68}, "sites": [["Sc", "2a", 0, 0, 0], ["Ti", "2b", 0, 0.5081, 0.5], ["Ti", "2b", 0, 0.9633, 0.5], ["Ti", "4c", 0.2457, 0.7186, 0.5008], ["Se", "4c", 0.0023, 0.7286, 0.7574], ["Se", "4c", 0.0043, 0.2319, 0.2714], ["Se", "4c", 0.2454, 0.9739, 0.7328], ["Se", "4c", 0.2456, 0.4749, 0.7431]], "relaxed_in": "r²SCAN", "starting_structure": "a calculated one from the Alexandria database"}, "values": {"log_moment_slope_with_log_volume": 1.5, "hydrostatic_bulk_modulus_GPa": 52.2}, "ground_state": {"method": "r²SCAN", "program": "dft", "energy_above_hull_meV_per_atom": 17, "magnetic_order": "antiferromagnetic"}, "notes_on_the_results": {"notes": ["With 2% less and more volume (steps of 0.02 in ln V), and the shape and atoms relaxed, in the same magnetic order, the pressure changes by +1.09 and −1.00 GPa, which is a bulk modulus of 52.2 GPa. Each 1% of volume changes a by 0.25%, b by 0.28% and c by 0.41%, and the angles too.", "The integral of the spin density's size, which is 0.23 μB per atom, changes by −3.45% when squeezed and by +2.57% when stretched, so d ln m/d ln V is 1.50.", "The remaining notes are on the crystal's structure and ground state.", "The crystal's relaxation began in space group R-3m with 13 atoms in the primitive cell, and didn't keep that symmetry.", "Against the structure on which the magnetic orders were first compared, the lowest one's relaxation shifts atoms by up to 0.21 Å.", "The ground state's bands, in r²SCAN, touch or overlap only slightly, and that functional can close a real gap."]}, "run_times": {"this_property": ["r²SCAN relaxation in a fixed cell, 7 runs (26 atoms, 168 k-points, spin-polarised): from 2.1 min (1 step) to 3.9 min (7 steps) on 16 vCPUs (AMD EPYC), summing to 21 min."]}}